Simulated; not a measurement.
{"formula": "Sc4Ir2Cu3", "space_group": "P-3m1", "property": "relaxed structure and formation energy", "method": {"name": "r²SCAN", "program": "dft", "known_error": "On alloys and other crystals with few anions or none in our tests, it missed measured formation enthalpies by 0.05 eV per atom and volumes by 1.5% on average. Its competing phases and elements may have used any of our builds. Put on one zero, their energies agreed within 0.13 meV per atom in nine of ten, but about one magnetic run in fifty ended in another state."}, "notes": ["A learned potential took the relaxation's first steps, and DFT finished it. No distortion of lower symmetry was looked for, except any that an order of spins or orbitals brings, so the crystal may be unstable against one.", "The values with spin–orbit coupling rest on a further run, with no atom moved. All the others leave it out.", "The hull is built from a list of measured and predicted phases of these elements, in the same method. Most of those were relaxed by a learned potential and then loosely by DFT, which in a few left the potential's cell as it was.", "In our tests the cohesive energies of 22 transition metals missed by 0.4 eV per atom on average, and a compound carries its elements' errors in proportion.", "The states at the Fermi level are averaged over about 0.1 eV.", "A label such as Sc1 counts that element's sites, in the structure's order.", "The formation energy is relative to hcp Sc (ferromagnetic in r²SCAN, unlike the real metal; the moments lower that metal by about 40 meV per Sc atom), fcc Ir and fcc Cu.", "Our list of phases has no other structure of this formula, so none was compared."], "values": {"formation_energy_eV_per_atom": -0.576, "energy_above_hull_meV_per_atom": 94, "cohesive_energy_eV_per_atom": 5.25, "band_gap_eV": 0.0, "states_at_fermi_level_per_eV_per_atom": 0.5, "unenhanced_sommerfeld_coefficient_mJ_per_K2_per_mol_of_atoms": 1.17, "density_g_per_cm3": 8.51, "volume_Å3_per_atom": 16.36, "magnetic_order": "none", "formation_energy_with_spin_orbit_eV_per_atom": -0.568, "band_gap_with_spin_orbit_eV": 0.0, "states_at_fermi_level_with_spin_orbit_per_eV_per_atom": 0.51, "dimensions_of_bonding": 3, "is_polar": false, "nearest_neighbours_Å": {"Cu–Cu": 2.59, "Ir–Cu": 2.67, "Sc–Ir": 2.71, "Sc–Cu": 2.73}, "neighbours": {"Sc1": "3 Ir at 2.73 Å, 7 Cu (1 at 2.84, 3 at 2.86 and 3 at 3.07 Å) and 4 Sc (1 at 3.00 and 3 at 3.17 Å)", "Sc2": "4 Ir (3 at 2.71 and 1 at 2.84 Å), 4 Cu (3 at 2.73 and 1 at 3.18 Å) and 6 Sc (3 at 3.17 and 3 at 3.20 Å)", "Ir": "4 Cu (1 at 2.67 and 3 at 3.17 Å) and 7 Sc (3 at 2.71, 3 at 2.73 and 1 at 2.84 Å)", "Cu1": "8 Sc (6 at 2.73 and 2 at 2.84 Å) and 6 Ir at 3.17 Å", "Cu2": "3 Cu at 2.59 Å, 1 Ir at 2.67 Å and 7 Sc (3 at 2.86, 3 at 3.07 and 1 at 3.18 Å)"}, "lowest_mixture_of_other_formulas": [{"formula": "Sc2IrCu", "space_group": "Fm-3m", "share_of_atoms": 0.667, "formation_energy_eV_per_atom": -0.741, "structure_is_from": "the Materials Project"}, {"formula": "Sc2Cu7", "space_group": "C2/m", "share_of_atoms": 0.2, "formation_energy_eV_per_atom": -0.219, "structure_is_from": "our own calculations"}, {"formula": "Sc6Ir5Cu", "space_group": "Immm", "share_of_atoms": 0.133, "formation_energy_eV_per_atom": -0.995, "structure_is_by_analogy": true}], "energy_above_that_mixture_meV_per_atom": 94}, "structure": {"cell": {"a": 4.424, "c": 8.687}, "sites": [["Sc", "2c", 0, 0, 0.3275], ["Sc", "2d", "1/3", "2/3", 0.1108], ["Ir", "2d", "1/3", "2/3", 0.7843], ["Cu", "1a", 0, 0, 0], ["Cu", "2d", "1/3", "2/3", 0.4768]], "relaxed_in": "r²SCAN", "before_relaxation": {"source": "a calculated one from the Alexandria database", "space_group": "P-3m1", "cell": {"a": 4.46, "c": 8.766}, "sites": [["Sc", "2c", 0, 0, 0.3266], ["Sc", "2d", "1/3", "2/3", 0.111], ["Ir", "2d", "1/3", "2/3", 0.7868], ["Cu", "1a", 0, 0, 0], ["Cu", "2d", "1/3", "2/3", 0.479]]}}, "notes_on_the_results": {"notes": ["No lower state came from starting with parallel or opposed spins."]}, "run_times": {"relaxation_and_ground_state": ["The learned potential PET-MAD, first guess at the structure, which DFT may not use (9 atoms): 19 s on 4 vCPUs (AMD EPYC).", "r²SCAN single point, 8 runs (9 atoms): from 9 s (256 k-points, light settings) to 45 s (243 k-points, spin-polarised, light settings) on 4 vCPUs, summing to 3.1 min.", "r²SCAN single point, 4 runs (18 atoms, 128 k-points, spin-polarised, light settings): 13 to 20 s each on 16 vCPUs, summing to 69 s.", "r²SCAN relaxation (9 atoms, 375 k-points, 6 steps): 11 s on 16 vCPUs (AMD EPYC).", "r²SCAN single point with band energies (9 atoms, 375 k-points, bands at 208 k-points): 8 s on 16 vCPUs (AMD EPYC).", "r²SCAN single point with density of states (9 atoms, 196 k-points, 1,568-point k-mesh for the density of states): 11 s on 16 vCPUs (Intel Xeon).", "r²SCAN+SOC single point with density of states (9 atoms, 196 k-points, 1,568-point k-mesh for the density of states): 26 s on 16 vCPUs (Intel Xeon).", "Together these used 47 vCPU-minutes."]}}